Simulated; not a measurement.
{"formula": "AgCd2GaS4", "space_group": "Pmn2_1", "property": "relaxed structure and ground state", "method": {"name": "r²SCAN+rVV10", "program": "dft", "in_general": "The crystal is relaxed with density functional theory in a plane-wave PAW code, using r²SCAN+rVV10, with spin. That is r²SCAN, a meta-GGA functional, with the nonlocal rVV10 term for dispersion forces. DFT starts from a learned potential's guess (PET-MAD or PET-OMat) where that lies near the starting structure, and from the starting structure too where the guess goes far. A few collinear magnetic orders are tried wherever a moment survives, and the relaxation keeps the starting symmetry unless such an order lowers it. All this is at 0 K, for perfectly ordered crystals, without zero-point energy, spin–orbit coupling or a Hubbard U."}, "structure": {"cell": {"a": 8.133, "b": 6.889, "c": 6.606}, "sites": [["Ag", "2a", 0, 0.1605, 0], ["Cd", "4b", 0.247, 0.3234, 0.4951], ["Ga", "2a", 0, 0.8227, 0.4998], ["S", "2a", 0, 0.1339, 0.6159], ["S", "2a", 0, 0.8208, 0.1553], ["S", "4b", 0.2331, 0.6745, 0.6122]], "relaxed_in": "r²SCAN+rVV10", "starting_structure": "a measured one from the Crystallography Open Database", "before_relaxation": {"space_group": "Pmn2_1", "cell": {"a": 8.139, "b": 6.939, "c": 6.601}, "sites": [["Ag", "2a", 0, 0.161, 0], ["Cd", "4b", 0.2477, 0.3264, 0.4972], ["Ga", "2a", 0, 0.8257, 0.5002], ["S", "2a", 0, 0.1394, 0.6132], ["S", "2a", 0, 0.8222, 0.1461], ["S", "4b", 0.2357, 0.6725, 0.6132]]}}, "values": {"volume_Å3_per_atom": 23.13, "density_g_per_cm3": 4.76, "formation_energy_eV_per_atom": -0.704, "cohesive_energy_eV_per_atom": 3.35, "band_gap_eV": 1.57, "least_direct_gap_eV": 1.57, "magnetic_order": "none"}, "measured": ["Measured at an unlisted temperature: a = 8.139 Å, b = 6.939 Å and c = 6.601 Å (Pervukhina et al., Acta Crystallographica E, 2005; COD 2205826). The relaxed volume is 0.7% smaller. In the measured cell, the relaxed fractional coordinates put every atom within 0.06 Å of its measured place."], "notes_on_the_results": {"notes": ["Relaxed AgCd₂GaS₄: space group Pmn2_1, 16 atoms in the primitive cell, 23.13 Å³ per atom, 4.76 g/cm³", "Neighbours: Ag has 4 S (1 at 2.54 and 3 at 2.56 Å) [AgS₄ tetrahedron, angles 107 to 116°]. Cd has 4 S (1 at 2.52, 2 at 2.53 and 1 at 2.54 Å) [CdS₄ tetrahedron]. Ga has 4 S at 2.28 Å [GaS₄ tetrahedron]. S1 has 1 Ga at 2.28 Å, 2 Cd at 2.53 Å and 1 Ag at 2.54 Å. S2 has 1 Ga at 2.28 Å, 2 Cd at 2.52 Å and 1 Ag at 2.56 Å. S3 has 1 Ga at 2.28 Å, 2 Cd at 2.53 and 2.54 Å and 1 Ag at 2.56 Å. The shortest Ag–Cd distance is 3.92 Å and Cd–Ga 3.98 Å.", "Formation energy: −0.704 eV per atom, from fcc Ag (space group Fm-3m), hcp Cd (space group P6_3/mmc), α-Ga (space group Cmce) and orthorhombic S₈ (space group Fddd).", "Magnetism: no moments survive from a start with parallel spins.", "Band gap (r²SCAN+rVV10): 1.57 eV, direct, at Γ."]}, "run_times": {"this_calculation": ["r²SCAN+rVV10 single point (16 atoms, 36 k-points, spin-polarised): 37 s on 4 vCPUs (Intel Xeon).", "r²SCAN+rVV10 single point (16 atoms, 120 k-points): 19 s on 16 vCPUs (Intel Xeon).", "r²SCAN+rVV10 relaxation (16 atoms, 36 k-points, 5 steps): 8 s on 16 vCPUs (AMD EPYC).", "r²SCAN+rVV10 single point with band energies (16 atoms, 36 k-points, bands at 66 k-points): 18 s on 16 vCPUs (Intel Xeon).", "r²SCAN+rVV10 single point with band energies (16 atoms, 36 k-points, bands at 4 k-points): 33 s on 4 vCPUs (AMD EPYC).", "Together these used 17 vCPU-minutes."]}}